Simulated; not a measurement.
{"formula": "CsY(SeO4)2", "space_group": "P-3m1", "property": "point defect", "of": {"defect": "interstitial O"}, "method": {"name": "r²SCAN supercell at one k-point, searched from several starting structures in PBEsol, corrected for its size, and set against HSE06's band edges", "program": "VASP 6.6.1, with our DFT code for the band edges and the permittivity, and pydefect 0.10.1 for the correction"}, "notes": ["Charges from +2 to −2 were calculated, in a supercell of 48 atoms whose images lie 10.3 Å apart. There, at one mean-value k-point, away from Γ, VASP relaxed 17 defect structures with PBEsol, and then, with r²SCAN, the best at each charge that the defect held. A relaxation stops, often at its first step in the second functional, once it is predicted to gain under 4 meV more in the first or 8 meV in the second, and that gain is counted. One that runs out of steps may have up to 50 meV left. The size correction (after Kumagai and Oba) uses a static permittivity of 5.4 to 6.9 by axis.", "Each charge's spin was chosen at a k-point that splits degenerate levels, and in PBEsol unless another came close there, so a higher one may be the true one. Only its likeliest places were calculated, so a lower one may have been missed. Only the nearest neighbours are listed, so longer bonds may be left out.", "The remaining notes are on the crystal's structure and ground state.", "The gap in r²SCAN is typically 20 to 30% too narrow, by our tests."], "caution": "Some of these results are doubtful; see the notes after them.", "values": {"stable_charges": null, "transition_levels": null, "formation_energy_with_fermi_level_at_valence_band_top_eV": null, "formation_energy_with_fermi_level_in_mid_gap_eV": null}, "structure": {"cell": {"a": 5.701, "c": 8.629}, "sites": [["Cs", "1a", 0, 0, 0], ["Y", "1b", 0, 0, 0.5], ["Se", "2d", "1/3", "2/3", 0.2735], ["O", "2d", "1/3", "2/3", 0.0866], ["O", "6i", 0.1773, 0.8227, 0.3408]], "relaxed_in": "r²SCAN", "starting_structure": "a calculated one from the Open Quantum Materials Database"}, "ground_state": {"method": "r²SCAN", "program": "our DFT code", "energy_above_hull_meV_per_atom": 9, "magnetic_order": "none"}, "notes_on_the_results": {"notes": ["The band edges are HSE06's, by our DFT code, 6.2 eV apart. Aligned by the mean electrostatic potential, HSE06's valence-band top lies 0.85 eV below r²SCAN's, and its conduction-band bottom 0.44 eV above r²SCAN's, whose gap is 4.86 eV with the supercell's settings. Unless it is said below, a deep level stays put while those edges move, so its depth changes by that edge's shift.", "The defect's levels aren't settled, since at a charge of +2, +1, −1 and −2 the whole cell rearranged. Started from the same rearrangement, the perfect supercell falls by 0.11 eV in PBEsol, so at the search's rough settings the crystal itself isn't stable.", "The study goes on without counting those runs of the defect, so none of the numbers below is settled. That leaves no calculated state at a charge of +2 and +1, though one there may be stable. It may lie far lower, so any formation energy below may be far too high, and any charge beyond those that were calculated is a guess. As the Fermi level rises through the gap, the defect's charge goes from 0 to −1. (0/−1) lies 3.52 eV above the valence-band top and 2.63 eV below the conduction-band bottom.", "At a charge of −1, with one unpaired electron and 98% of the atoms' spin on two O, it has 1 O at 1.35 Å, and 2 O atoms have moved 0.9 to 1.0 Å off their sites. At a charge of 0, it has 1 O at 1.47 Å, and one O atom has moved 0.7 Å off its site.", "Formation energy, not settled: 2.20 eV with the Fermi level in mid-gap (2.20 eV at the valence-band top and −0.43 eV at the conduction-band bottom), with a chemical potential, counted from the element at 0 K, of −0.41 eV for O, in equilibrium with solid Cs₂SeO₄ from the Materials Project and solid Y₂(SeO₃)₃ (structure by analogy). By these energies the crystal can't form from O₂ at 1000 K and 1 bar (−1.10 eV for O), so the growth that needs the least of that gas is taken, whether or not it is the best. Where the energy is below zero, the defect would form until it had moved the Fermi level.", "At a charge of −1 the defect can capture a hole from the valence-band top, which frees 3.52 eV. Its luminescence isn't settled, since its levels aren't, so these numbers are only for information. The atoms then rearrange, by 16.2 amu^½ Å in mass-weighted distance, and give 1.73 eV to phonons, so the emission peaks at 1.79 eV. Of that relaxation, 0.46 eV is the correction for the cell's size, mostly for the ions' polarisation beyond it. The motion and its forces are only those within the cell. An atom moves by 1.5 Å or more, so that distance is too long if a like site lies nearer. By the forces that set off that motion, the phonons' mean energy is 68 meV, and so the Huang–Rhys factor is 25. That makes the band 0.81 eV wide at half its height in the cold, and 0.87 eV at 300 K. The two states' parabolas cross 0.46 eV up, which is the classical barrier to capture without light. Any error in HSE06's gap passes into these energies.", "At a charge of +2, +1, 0, −1 and −2 at least one starting structure didn't settle, or rearranged the whole cell, and is left out.", "These further numbers aren't settled. States at a charge of +2, +1, −1 and −2 aren't counted, since the whole cell rearranged. If they are counted, then by r²SCAN's own states, at +2, +1, 0, −1 and −2, (+2/+1) lies 0.63 eV above the valence-band top, (+1/0) lies 1.84 eV above the valence-band top, (0/−2) lies 2.96 eV below the conduction-band bottom and the uncounted state at a charge of −1 misses being stable by 0.13 eV. A rearranged cell's energy may include the 0.11 eV that the perfect supercell gains too.", "The remaining notes are on the crystal's structure and ground state.", "The crystal lies 9 meV per atom above another structure of this formula, one from Alexandria in space group P-3."], "on_the_method": {"known_error": "This sort of defect wasn't checked systematically, but donors' levels deeper than 0.1 eV were 0.4 eV from measured ones on average, and anion vacancies' 0.6 eV; formation energies were 0.5 eV off for Schottky and Frenkel pairs, nearly all in halides, and a like calculation of neutral oxygen vacancies was 0.8 eV off."}}, "run_times": {"this_property": ["Our DFT code, r²SCAN single point (12 atoms, 48 k-points): 8 s on 4 vCPUs (Intel Xeon).", "Our DFT code, HSE06 single point with band energies (12 atoms, 36 k-points, bands at 2 k-points): 37 s on 16 vCPUs (Intel Xeon).", "Our DFT code, r²SCAN single point with band energies (12 atoms, 100 k-points, bands at 4 k-points): 11 s on 4 vCPUs (Intel Xeon).", "Our DFT code, r²SCAN DFPT Γ-point phonons, permittivity and Born charges with their ground state (12 atoms, 48 k-points, further k-points of its own for the field's response): 26 s on 16 vCPUs (Intel Xeon).", "pydefect, finite-size charge corrections, 18 runs: 1 to 3 s each on 4 vCPUs, summing to 39 s.", "Its runs, timed or not, include those on the perfect crystal, and any on an element, but not those behind its hull of competing phases."]}}